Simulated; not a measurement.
{"formula": "La4Co3RuO12", "space_group": "P-1", "property": "a calculation that gave no result", "of": {"calculation": "magnetocrystalline anisotropy", "settings": {"functional": "r2SCAN", "self-consistent": false}}, "method": {"name": "magnetocrystalline anisotropy, for the crystal as relaxed in r²SCAN+U (U = 2.3 eV on Co)", "program": "dft"}, "notes": ["The remaining notes are on the crystal's structure and ground state.", "r²SCAN+U can choose the wrong magnetic order, or give one to a crystal that really has none."], "caution": "The crystal's structure or ground state is in some doubt; see the notes after the results.", "structure": {"cell": {"a": 5.535, "b": 5.58, "c": 7.86, "alpha": 89.83, "beta": 89.7, "gamma": 90.24}, "sites": [["La", "2i", 0.0099, 0.4554, 0.7628], ["La", "2i", 0.4953, 0.9643, 0.7624], ["Co", "1a", 0, 0, 0], ["Co", "1b", 0, 0, 0.5], ["Co", "1e", 0.5, 0.5, 0], ["Ru", "1h", 0.5, 0.5, 0.5], ["O", "2i", 0.077, 0.9836, 0.2435], ["O", "2i", 0.2206, 0.7041, 0.542], ["O", "2i", 0.2067, 0.7206, 0.9617], ["O", "2i", 0.2784, 0.208, 0.9622], ["O", "2i", 0.2983, 0.2189, 0.5443], ["O", "2i", 0.4242, 0.4867, 0.2584]], "relaxed_in": "r²SCAN+U (U = 2.3 eV on Co)", "starting_structure": "a guess, made by putting other elements into another crystal's structure, and relaxing or resizing it with learned potentials"}, "ground_state": {"method": "r²SCAN+U", "program": "dft", "energy_above_hull_meV_per_atom": 0, "magnetic_order": "ferromagnetic", "kind_of_order_is_decided_in_this_method": false}, "notes_on_the_results": {"notes": ["The anisotropy is not settled, since the spins' response to spin–orbit coupling comes out unstable. An unstable response may be the method's fault, or the calculated collinear order may be no minimum.", "The remaining notes are on the crystal's structure and ground state.", "The magnetic order is undecided, since the lowest states are too close to rank with confidence.", "The gap depends on the order: in r²SCAN+U and on the same k-points, another state, with opposed spins and no net moment, has a gap that is 0.14 eV wider.", "The crystal has moments on Ru, which has no U, and in our tests on such compounds the gap in r²SCAN+U was typically a third of HSE06's.", "The ground state leaves out spin–orbit coupling, which is strong on Ru, and can change or remove the moments, and with them the order and any gap."]}, "run_times": {"this_calculation": ["r²SCAN single point with force-theorem magnetic anisotropy, stopped by an error, 3 runs (20 atoms, 32 k-points, spin-polarised): 84 s to 3.4 min each on 16 vCPUs (AMD EPYC), summing to 6.7 min."]}}